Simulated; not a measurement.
{"formula": "Gd", "space_group": "P6_3/mmc", "property": "the thermal expansion, the Grüneisen parameter, and the volume and bulk modulus when warm", "method": {"name": "quasi-harmonic phonons, starting from the crystal as relaxed in r²SCAN", "program": "The DFT code; the learned potential PET-OMat", "settings": {"functional": "PBEsol", "axes": false}, "run_in": "PBEsol", "by_quantity": ["bulk modulus: PBEsol, Reuss's bound at 300 K, on the crystal relaxed again in that", "Grüneisen parameter: PBEsol, quasi-harmonic to first order, at 300 K, on the crystal relaxed again in that", "heat capacity: PBEsol, quasi-harmonic to first order, at constant pressure, with the electrons' part, if any, at 300 K, on the crystal relaxed again in that", "linear thermal expansion: PBEsol, quasi-harmonic to first order, at 300 K, on the crystal relaxed again in that; a mean over directions", "mean linear thermal expansion: PBEsol, quasi-harmonic to first order, on the crystal relaxed again in that; a mean over directions"], "in_general": "Phonons at a few wavevectors are calculated with the crystal pulled and pushed, after relaxing it in the chosen functional. Grüneisen's relation gives the expansion, at the volume of 0 K. Further anharmonicity and magnetic disorder are left out. For 50 simple crystals at 300 K, PBEsol and r²SCAN were typically 5–10% off measurement, and one time in ten a quarter off (Adachi, 2009; Corruccini and Gniewek, 1961; others). The DFT code gives the forces and stresses. Our own scripts take the compliance and the phonons by finite differences, and sum over the modes. Learned potentials, on structures that they relaxed, usually guide the choice of wavevectors and swelling.", "caveats": ["Learned potentials only chose its wavevectors and screened its stability.", "This first-order formula was chosen here over the full quasi-harmonic one because it matched measured expansions better, and this crystal may have been among those compared."]}, "structure": {"cell": {"a": 3.639, "c": 5.908}, "sites": [["Gd", "2c", "1/3", "2/3", 0.25]], "relaxed_in": "r²SCAN", "starting_structure": "a measured one from the Crystallography Open Database"}, "values": {"mean_linear_thermal_expansion_at_300_K_by_PBEsol_in_10⁻⁶/K": 6.7, "mean_linear_thermal_expansion_from_300_to_1000_K_by_PBEsol_in_10⁻⁶/K": 7.3, "mean_Grüneisen_parameter_at_300_K_by_PBEsol": 0.5, "thermal_pressure_coefficient_at_300_K_by_PBEsol_in_MPa/K": 0.69, "Reuss_bulk_modulus_at_300_K_by_PBEsol_in_GPa": "34.2 (and 34.7 at 0 K without vibrations)", "heat_capacity_at_constant_pressure_at_300_K_by_PBEsol_in_J/(K·mol_of_atoms)": 26.0, "volume_at_300_K_with_vibrations_by_PBEsol_in_Å³_per_atom": "31.55 (and 31.36 without them)", "mean_linear_thermal_expansion_at_300_K_in_the_full_quasi-harmonic_approximation_by_PBEsol_in_10⁻⁶/K": 6.8, "share_of_the_positive_part_of_the_expansion_at_300_K_that_modes_with_a_negative_Grüneisen_parameter_cancel_by_PBEsol_in_%": 5}, "notes_on_the_results": {"notes": ["Thermal expansion, quasi-harmonic to first order, in the DFT code with PBEsol, after relaxing the crystal again in that method, to 31.36 Å³ per atom. Its largest moment there is 7.35 μB, where r²SCAN gave 7.59. The phonons are frozen waves at 14 special wavevectors, in supercells of up to 12 atoms, with the crystal pulled and pushed by up to 0.8%. As a check, a set that samples the zone more coarsely (4 special wavevectors, in supercells of up to 8 atoms) gives a mean coefficient of 6.6 × 10⁻⁶/K and a mean Grüneisen parameter of 0.50. Both sets were chosen by the learned potential PET-OMat, which gives 13.7 × 10⁻⁶/K for the mean coefficient, on a structure that the potential relaxed and DFT didn't.", "At 300 K the mean linear coefficient is 6.7 × 10⁻⁶/K. The mean coefficient is 5.7 at 100 K, 6.4 at 200 K, 6.9 at 400 K, 7.1 at 500 K, 7.4 at 700 K, 7.9 at 1000 K and 8.4 at 1300 K, and averages 7.3 from 300 to 1000 K. The modes and the stiffness are kept as at 0 K, so a real crystal's coefficient usually rises further when hot.", "At 300 K the coefficient is the mean Grüneisen parameter, 0.50, times the heat capacity, 1.37 J/(K cm³), over three times the bulk modulus, 34.6 GPa by Reuss's bound, all at the volume that zero-point motion gives at 0 K. The first two multiply to the thermal pressure coefficient, by which the pressure rises at fixed volume: 0.69 MPa/K. The full quasi-harmonic approximation, which lets the crystal soften as it swells and here, as a simplification, takes each frequency as a straight line in the strain, gives 6.8 × 10⁻⁶/K, which is no surer.", "The lowest third of the modes, at 51 cm⁻¹ on average, have a Grüneisen parameter of 0.06, and add 0.3 × 10⁻⁶/K to the mean coefficient. For the middle third (75 cm⁻¹) those are 0.48 and 2.0, and for the highest (94 cm⁻¹) 0.93 and 3.9. In the coarser set of wavevectors the parameters differ from these by up to 0.04, and the frequencies by up to 1%. The electrons add 0.5 × 10⁻⁶/K to the mean coefficient. Modes with a negative Grüneisen parameter cancel 5% of what the rest adds. In the coarser set that share is 5%.", "Zero-point motion changes the static crystal's volume by +0.12%, and warming to 300 K by a further +0.48%, which makes 31.55 Å³ per atom. That takes the bulk modulus from the static crystal's 34.7 GPa to 34.2. The heat capacity at 300 K is 26.0 J/(K·mol of atoms) at constant volume, and 26.0 at constant pressure. Of each, 1.3 is the electrons'.", "The calculated modes' frequencies follow, in cm⁻¹ at the volume of 0 K, with each one's Grüneisen parameter under an even pressure in brackets. At q = (0, 0, 1/6), which stands for 1.9% of the zone: 2 × 16 (0.02), 29 (1.03), 2 × 55 (−0.12), 93 (1.52). At A, which stands for 0.9% of the zone: 4 × 41 (−0.12), 2 × 76 (1.14). At q = (1/6, 0, 1/6), which stands for 11.1% of the zone: 32 (0.15), 33 (0.22), 54 (0.81), 65 (0.09), 71 (0.36), 93 (1.33). At q = (1/6, 0, 1/2), which stands for 5.6% of the zone: 2 × 51 (0.12), 2 × 56 (0.40), 2 × 81 (0.96). At q = (1/3, 0, 1/6), which stands for 11.1% of the zone: 50 (0.00), 51 (0.05), 80 (1.07), 81 (0.39), 86 (0.67), 96 (1.04). At q = (1/3, 0, 1/2), which stands for 5.6% of the zone: 2 × 64 (0.13), 2 × 66 (0.17), 2 × 97 (1.02). At q = (1/2, 0, 1/6), which stands for 5.6% of the zone: 55 (−0.25), 58 (0.09), 80 (0.81), 87 (0.48), 95 (0.93), 96 (1.21). At L, which stands for 2.8% of the zone: 2 × 64 (−0.17), 2 × 73 (0.13), 2 × 102 (1.16). At q = (1/6, 1/6, 1/6), which stands for 11.1% of the zone: 46 (−0.02), 52 (0.29), 69 (0.42), 82 (0.54), 83 (0.86), 94 (0.95). At q = (1/6, 1/6, 1/2), which stands for 5.6% of the zone: 2 × 55 (0.13), 2 × 72 (0.37), 2 × 92 (0.94). At q = (1/3, 1/6, 1/6), which stands for 22.2% of the zone: 56 (−0.05), 68 (0.32), 76 (0.49), 88 (0.63), 94 (1.01), 97 (0.94). At q = (1/3, 1/6, 1/2), which stands for 11.1% of the zone: 2 × 55 (−0.41), 2 × 84 (0.47), 2 × 101 (1.04). At q = (1/3, 1/3, 1/6), which stands for 3.7% of the zone: 2 × 64 (0.14), 2 × 88 (0.69), 91 (0.60), 97 (1.13). At H, which stands for 1.9% of the zone: 2 × 51 (−0.67), 2 × 95 (0.86), 2 × 101 (0.82). Here q is in the reciprocal axes of the conventional cell.", "In DFT the crystal is stable at the wavevectors that were calculated, near the volume that zero-point motion gives it, and hasn't been tested elsewhere. The electrons are smeared by 0.25 eV, which can hide an instability that comes from states near the Fermi level. The crystal is stable throughout the zone in the learned potential PET-OMat, on a structure that the potential relaxed and DFT didn't. Left out are defects, melting and other changes of phase, and any anharmonicity beyond the modes' shift with strain. The spins keep their order at 0 K, so what its loss does to the volume, which makes Invar and other magnets shrink, is left out too."]}, "run_times": {"this_calculation": ["PBEsol single point, 24 runs (spin-polarised): from 7 s (2 atoms, 196 k-points) to 3.0 min (8 atoms, 120 k-points, 548 eV cutoff) on 4 vCPUs, summing to 36 min.", "PBEsol single point, 37 runs (spin-polarised): from 55 s (12 atoms, 80 k-points) to 3.4 min (12 atoms, 90 k-points) on 16 vCPUs, summing to 60 min.", "PBEsol relaxation, 2 runs (2 atoms, spin-polarised): 64 s (1,764 k-points, 5 steps) and 90 s (4,332 k-points, 4 steps) on 4 vCPUs (Intel Xeon).", "The learned potential PET-OMat, relaxation, and quasi-harmonic phonons in supercells (2-atom unit cell): 17 s on 4 vCPUs (AMD EPYC).", "Together these used 18 vCPU-hours."]}}